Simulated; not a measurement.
{"formula": "Ba3NF3", "space_group": "P2_1/m", "property": "phonon spectrum", "method": {"name": "harmonic phonons by finite displacements in r²SCAN", "program": "The DFT code for the forces and phonopy 4.13 for the interpolation, with our own scripts for the force constants and sums", "known_error": "In our tests of r²SCAN on insulators without moments, the highest optical frequency at Γ, without any longitudinal shift, was typically 1.3% from the measured one (91 crystals) and the entropy at 298 K 1.2% (62), with nine in ten within about 6 and 4%, but one soft polar mode was 30% too low."}, "notes": ["The force constants are from frozen waves at 8 distinct wavevectors, on a superlattice that is at least 8 Å across.", "The LO–TO splitting is from Born charges and ε∞ found by perturbation theory with r²SCAN.", "The optical frequencies at Γ are without the shift of the longitudinal modes.", "On a superlattice under 10 Å across the displacements may be off by 5% or more, since it has few of the long waves on which they rest.", "The sums over the modes are given whether or not the crystal survives to each temperature, and leave out anharmonicity and thermal expansion.", "An instability between the calculated wavevectors could be missed, as could a weak one to a uniform strain.", "The Debye temperature is that of a Debye spectrum with the same mean frequency, and can lie far from the usual one, which rests on the sound waves.", "The dispersion's lines are in the reciprocal axes of the conventional cell, and run from Γ up to the wave that doubles the primitive cell. A point with * is interpolated, which is least sure for the lowest branches, and can make a real mode imaginary. At ζ = 0 the longitudinal modes have their shift for that direction. On a superlattice under 10 Å across, a low mode with * can be off by half or more, as one was in our test of HfVGe.", "Wavevectors q are in the reciprocal axes of the conventional cell.", "The remaining notes are on the crystal's structure and ground state.", "The gap in r²SCAN is typically 20 to 30% too narrow, by our tests."], "structure": {"cell": {"a": 7.602, "b": 4.052, "c": 10.602, "beta": 102.14}, "sites": [["Ba", "2e", 0.0831, 0.25, 0.3677], ["Ba", "2e", 0.2247, 0.25, 0.9244], ["Ba", "2e", 0.5933, 0.25, 0.3453], ["N", "2e", 0.1675, 0.25, 0.657], ["F", "2e", 0.0103, 0.25, 0.108], ["F", "2e", 0.5544, 0.25, 0.0977], ["F", "2e", 0.6478, 0.25, 0.6053]], "relaxed_in": "r²SCAN", "starting_structure": "a calculated one from the Alexandria database"}, "values": {"has_imaginary_modes": false, "highest_frequency_cm-1": 423, "optical_frequencies_at_gamma_cm-1": [38, 48, 52, 57, 57, 62, 63, 79, 82, 83, 96, 105, 119, 121, 135, 136, 144, 145, 149, 150, 165, 176, 178, 180, 182, 186, 186, 209, 211, 215, 216, 230, 232, 247, 264, 311, 328, 378, 379], "highest_longitudinal_frequency_at_gamma_cm-1": 421, "frequencies_at_zone_boundary_cm-1": {"q = (0, 0, 1/2)": [25, 26, 27, 38, 52, 52, 52, 56, 61, 70, 71, 79, 87, 95, 120, 121, 123, 135, 140, 142, 148, 149, 166, 172, 176, 180, 182, 184, 191, 201, 208, 215, 216, 216, 232, 245, 279, 293, 326, 353, 378, 379], "q = (1/2, 0, 1/2)": [29, 32, 42, 45, 58, 59, 59, 62, 67, 72, 78, 88, 94, 96, 107, 109, 120, 130, 156, 158, 164, 167, 170, 172, 175, 180, 181, 182, 190, 192, 195, 197, 212, 226, 230, 252, 257, 282, 316, 320, 392, 420], "q = (1/2, 0, 0)": [32, 37, 41, 50, 55, 58, 59, 65, 67, 71, 71, 85, 88, 97, 103, 115, 125, 134, 152, 156, 156, 164, 168, 172, 179, 179, 181, 181, 187, 193, 195, 209, 212, 218, 230, 231, 279, 280, 315, 328, 392, 420], "q = (1/2, 1/2, 1/2)": [54, 54, 64, 64, 78, 78, 88, 88, 90, 90, 100, 100, 115, 115, 125, 125, 133, 133, 149, 149, 161, 161, 173, 173, 177, 177, 178, 178, 182, 182, 188, 188, 214, 214, 233, 233, 256, 256, 299, 299, 365, 365], "q = (0, 1/2, 0)": [57, 57, 65, 65, 77, 77, 80, 80, 81, 81, 95, 95, 106, 106, 131, 131, 140, 140, 150, 150, 159, 159, 169, 169, 172, 172, 177, 177, 180, 180, 187, 187, 205, 205, 214, 214, 257, 257, 304, 304, 388, 388], "q = (0, 1/2, 1/2)": [58, 58, 64, 64, 78, 78, 80, 80, 84, 84, 95, 95, 105, 105, 128, 128, 138, 138, 144, 144, 158, 158, 169, 169, 171, 171, 178, 178, 184, 184, 187, 187, 212, 212, 214, 214, 250, 250, 307, 307, 389, 389], "q = (1/2, 1/2, 0)": [58, 58, 67, 67, 72, 72, 83, 83, 87, 87, 104, 104, 115, 115, 127, 127, 139, 139, 151, 151, 162, 162, 173, 173, 175, 175, 179, 179, 181, 181, 200, 200, 208, 208, 218, 218, 248, 248, 306, 306, 365, 365]}, "dispersion_cm-1": {"(ζ, 0, 0)": {"ζ = 0": [0, 0, 0, 38, 48, 52, 57, 57, 62, 63, 82, 83, 86, 96, 105, 119, 121, 135, 136, 145, 149, 150, 165, 169, 178, 180, 180, 182, 186, 208, 209, 215, 216, 230, 232, 239, 264, 282, 316, 328, 379, 420], "ζ = 1/4*": [18, 23, 39, 44, 50, 56, 58, 62, 64, 69, 71, 78, 91, 99, 104, 113, 136, 136, 139, 147, 149, 158, 164, 170, 176, 180, 182, 182, 185, 206, 208, 208, 211, 226, 231, 233, 274, 281, 314, 329, 385, 420], "ζ = 1/2": [32, 37, 41, 50, 55, 58, 59, 65, 67, 71, 71, 85, 88, 97, 103, 115, 125, 134, 152, 156, 156, 164, 168, 172, 179, 179, 181, 181, 187, 193, 195, 209, 212, 218, 230, 231, 279, 280, 315, 328, 392, 420]}, "(0, ζ, 0)": {"ζ = 0": [0, 0, 0, 38, 48, 52, 57, 62, 63, 63, 79, 82, 83, 96, 105, 119, 135, 136, 144, 145, 149, 150, 165, 168, 176, 178, 181, 186, 186, 198, 209, 211, 215, 230, 232, 247, 264, 311, 328, 378, 379, 397], "ζ = 1/4*": [35, 42, 52, 60, 62, 71, 74, 75, 76, 82, 89, 92, 107, 115, 117, 119, 130, 135, 143, 152, 153, 158, 161, 168, 172, 173, 179, 181, 182, 186, 205, 205, 218, 220, 239, 256, 264, 307, 311, 315, 341, 408], "ζ = 1/2": [57, 57, 65, 65, 77, 77, 80, 80, 81, 81, 95, 95, 106, 106, 131, 131, 140, 140, 150, 150, 159, 159, 169, 169, 172, 172, 177, 177, 180, 180, 187, 187, 205, 205, 214, 214, 257, 257, 304, 304, 388, 388]}, "(0, 0, ζ)": {"ζ = 0": [0, 0, 0, 39, 48, 52, 57, 57, 62, 63, 82, 83, 94, 105, 112, 119, 121, 135, 141, 145, 146, 149, 165, 171, 178, 180, 181, 182, 186, 206, 209, 215, 216, 230, 232, 241, 264, 297, 328, 353, 379, 379], "ζ = 1/4*": [13, 17, 29, 35, 45, 52, 53, 58, 65, 68, 75, 81, 91, 99, 117, 121, 121, 135, 140, 144, 147, 149, 165, 171, 178, 180, 182, 182, 187, 205, 209, 215, 216, 221, 232, 244, 272, 296, 327, 353, 378, 379], "ζ = 1/2": [25, 26, 27, 38, 52, 52, 52, 56, 61, 70, 71, 79, 87, 95, 120, 121, 123, 135, 140, 142, 148, 149, 166, 172, 176, 180, 182, 184, 191, 201, 208, 215, 216, 216, 232, 245, 279, 293, 326, 353, 378, 379]}}, "density_of_states": {"bin_width_cm-1": 25, "percent_of_modes": [0, 4, 13, 12, 8, 9, 14, 14, 8, 4, 3, 2, 4, 2, 2, 2, 1]}, "mean_frequency_cm-1": 162, "mean_frequency_by_element_cm-1": {"Ba": 96, "N": 263, "F": 194}, "debye_temperature_of_the_mean_frequency_K": 311, "widest_gap_cm-1": 0, "zero_point_energy_meV_per_atom": 30.1, "vibrational_free_energy_meV_per_atom": {"50 K": 29, "100 K": 25, "200 K": 3, "298 K": -29, "600 K": -170, "1000 K": -416}, "vibrational_entropy_J_per_K_mol_atoms": {"50 K": 4.7, "100 K": 13.3, "200 K": 26.7, "298 K": 35.8, "600 K": 52.6, "1000 K": 65.3}, "isochoric_heat_capacity_J_per_K_mol_atoms": {"50 K": 8.4, "100 K": 16.3, "200 K": 21.9, "298 K": 23.4, "600 K": 24.5, "1000 K": 24.8}, "isochoric_specific_heat_at_298_K_J_per_g_K": 0.34, "mean_on_site_force_constant_N_per_m": {"Ba": 92, "N": 65, "F": 46}, "rms_displacement_along_one_axis_at_298_K_Å": {"Ba": 0.107, "N": 0.129, "F": 0.132}, "rms_displacement_along_one_axis_at_0_K_Å": {"Ba": 0.04, "N": 0.075, "F": 0.072}, "rms_displacement_by_axis_at_298_K_Å": {"Ba": {"a": 0.101, "b": 0.104, "c": 0.114}, "N": {"a": 0.118, "b": 0.11, "c": 0.153}, "F": {"a": 0.14, "b": 0.124, "c": 0.13}}}, "ground_state": {"method": "r²SCAN", "program": "dft", "energy_above_hull_meV_per_atom": 41, "magnetic_order": "none"}, "notes_on_the_results": {"notes": ["The zone's boundary is listed only where a wave doubles the cell. The softest mode there has 92% of its kinetic energy on Ba, and moves the atoms mostly along a. Ba moves furthest.", "The spectrum has no gap wider than 6 cm⁻¹."]}, "run_times": {"this_property": ["r²SCAN single point (14 atoms, 96 k-points): 24 s on 4 vCPUs (AMD EPYC).", "r²SCAN single point, 119 runs: from 8 s (14 atoms, 96 k-points) to 43 s (28 atoms, 48 k-points) on 16 vCPUs, summing to 41 min.", "r²SCAN DFPT permittivity and Born charges with their ground state (14 atoms, 48 k-points, further k-points of its own for the field's response): 20 s on 16 vCPUs (AMD EPYC).", "phonopy, phonon spectrum and thermal properties from given force constants (14 atoms): 4 s on 4 vCPUs (AMD EPYC).", "phonopy, phonon density of states from given force constants (14 atoms): 3 s on 4 vCPUs (AMD EPYC).", "phonopy, phonon dispersion from given force constants (14 atoms): 2 s on 4 vCPUs (AMD EPYC).", "Together these used 11 vCPU-hours."]}}